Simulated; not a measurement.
{"formula": "Cs2KInSb2", "space_group": "Ibam", "property": "orbital make-up of the electronic states", "method": {"name": "r²SCAN+rVV10, with Löwdin's projections of the states", "program": "our DFT code", "known_error": "In our tests on 61 crystals, our DFT code and VASP agreed within 0.05 eV on a centre and 1 point on a share nine times in ten, but another choice of orbitals often changes a share by 10 to 60% of itself, and typically moves a centre by 0.1 eV, or by 0.3 for an early metal's d and 0.7 for a metal's p."}, "notes": ["Our DFT code projects the states on free atoms' orbitals, made orthogonal by Löwdin's method, and our own script averages over energy, so counts and shares are approximate.", "A shell's centre is the mean energy of the middle 80% of its filled states, over all its element's atoms, and its marks are the means around their 10% and 90% points. Its count includes its share of the bonds, so a formally empty shell has one too.", "Energies are from the valence-band top, and states are counted down to −17 eV. A shell may have gaps between its marks, so its centre is a mean and needn't be a level. Weight in a distant band can pull a mark far out, and the centre too.", "The shares of the highest filled and the lowest empty state are means over any states that are degenerate with them. Those within 0.3 eV can differ, since a flatter band nearby can outweigh that state.", "The rest of the states lies in shells that aren't named, such as most elements' outer s, or in no orbital, as between the atoms. At the lowest empty state it is so large that the named shells are a poor description. Most metals' empty p shells aren't projected on, so their neighbours' counts and shares take in part of that weight.", "The empty d shell of Cs isn't projected on, so the other atoms' shares take in part of that weight.", "These states are calculated without spin–orbit coupling, which would split Cs 5p, In 5p and Sb 5p.", "The remaining notes are on the crystal's structure and ground state.", "The gap in r²SCAN+rVV10 is typically 20 to 30% too narrow, by our tests.", "With spin–orbit coupling a gap in r²SCAN+rVV10 is usually too narrow, so it needn't be nearer the real one than the gap without."], "structure": {"cell": {"a": 7.949, "b": 16.769, "c": 7.561}, "sites": [["Cs", "8j", 0.2542, 0.3292, 0], ["K", "4a", 0, 0, 0.25], ["In", "4b", 0.5, 0, 0.25], ["Sb", "8j", 0.1963, 0.5955, 0]], "relaxed_in": "r²SCAN+rVV10", "starting_structure": "a calculated one from the Open Quantum Materials Database"}, "values": {"filled_shells": {"Cs 5p": {"electrons_per_atom": 6.0, "centre_eV": -9.6, "lower_mark_eV": -9.8, "upper_mark_eV": -9.2}, "K 3p": {"electrons_per_atom": 6.0, "centre_eV": -14.63, "lower_mark_eV": -14.8, "upper_mark_eV": -14.5}, "In 5s": {"electrons_per_atom": 1.2, "centre_eV": -5.14, "lower_mark_eV": -9.2, "upper_mark_eV": -4.0}, "In 5p": {"electrons_per_atom": 1.9, "centre_eV": null, "lower_mark_eV": null, "upper_mark_eV": -0.9}, "Sb 5s": {"electrons_per_atom": 1.7, "centre_eV": -8.04, "lower_mark_eV": -9.4, "upper_mark_eV": -5.4}, "Sb 5p": {"electrons_per_atom": 4.2, "centre_eV": -1.03, "lower_mark_eV": -3.4, "upper_mark_eV": -0.2}}, "shares_within_0.3_eV_of_the_valence_band_top_percent": {"Sb 5p": 91, "In 5p": 1, "the rest": 8}, "shares_within_0.3_eV_of_the_conduction_band_bottom_percent": {"Sb 5p": 31, "In 5s": 28, "In 5p": 3, "Sb 5s": 1, "the rest": 37}, "shares_of_the_highest_filled_state_percent": {"Sb 5p": 95, "the rest": 5}, "shares_of_the_lowest_empty_state_percent": {"Sb 5s": 27, "Sb 5p": 8, "In 5s": 5, "the rest": 60}}, "ground_state": {"method": "r²SCAN+rVV10", "program": "our DFT code", "energy_above_hull_meV_per_atom": 0, "magnetic_order": "none"}, "notes_on_the_results": {"notes": ["Part of In 5p lies far down, among the s bands, which pull its lower mark down to −8.8 eV, and can pull its centre too, which comes out at −3.25 eV, so neither is given as a value.", "The highest energy at which Cs 5p holds most of the states is −9.40 eV, and the next band begins 0.40 eV above that. The highest energy at which K 3p holds most of the states is −14.45 eV, and the next band begins 4.40 eV above that."]}, "run_times": {"this_property": ["Our DFT code, r²SCAN+rVV10 single point with density of states (12 atoms, 4×4×4 k-mesh, 8×8×8 k-mesh for the density of states): 26 s on 16 vCPUs (AMD EPYC)."]}}